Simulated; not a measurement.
{"formula": "Co3B", "space_group": "Cmcm", "property": "electric field gradients and quadrupole couplings", "method": {"name": "r²SCAN", "program": "dft", "known_error": "In our tests on 74 crystals, none a known magnet or with a U, 83 quadrupole couplings lay typically 10% from the measured ones, but small ones can be far off, and in four salts with nearly degenerate d orbitals Fe's Mössbauer splittings were mostly 1.6 to 3 times too large."}, "notes": ["The gradients are for atoms at rest. Vzz is the tensor's principal value of largest size. A coupling is the size of eQVzz/h, for the isotope's tabulated quadrupole moment Q (Stone, IAEA, INDC(NDS)-0833, 2021). A site's number counts its element's sites in the structure's order.", "The gradients are those of the magnetic state, whose order, uneven filling of the orbitals or slight distortion can give a site a gradient or an asymmetry that the structure's symmetry forbids. Where it makes a site's atoms differ, the largest is given. An NQR line leaves out the hyperfine field of that order, which would split it.", "The remaining notes are on the crystal's structure and ground state.", "r²SCAN puts the magnetic metals Cr, Fe and Co too low in energy beside many of their compounds, so one that has been made can seem unstable, most of all where that element is among its competing phases.", "r²SCAN can give a metal moments that are too large, or that the real one lacks, and can choose the wrong order."], "caution": "Some of these results are doubtful; see the notes after them.", "structure": {"cell": {"a": 2.686, "b": 8.27, "c": 6.615}, "sites": [["Co", "4c", 0, 0.0712, 0.25], ["Co", "8f", 0, 0.3639, 0.0601], ["B", "4c", 0, 0.7596, 0.25]], "relaxed_in": "r²SCAN", "starting_structure": "a calculated one from the Alexandria database"}, "values": {"sites": {"Co1": {"Vzz_1e21_V_per_m2": -2.22, "asymmetry": 0.45, "isotope": "59Co", "quadrupole_coupling_size_MHz": 22.6, "highest_NQR_line_MHz": 4.73}, "Co2": {"Vzz_1e21_V_per_m2": 2.26, "asymmetry": 0.89, "isotope": "59Co", "quadrupole_coupling_size_MHz": 23.0, "highest_NQR_line_MHz": 4.51}, "B": {"Vzz_1e21_V_per_m2": 0.12, "asymmetry": 0.12, "Vzz_axis": "along b", "isotope": "11B", "quadrupole_coupling_size_MHz": 0.114, "highest_NQR_line_MHz": 0.057}}}, "ground_state": {"method": "r²SCAN", "program": "dft", "energy_above_hull_meV_per_atom": 44, "magnetic_order": "ferromagnetic"}, "notes_on_the_results": {"notes": ["By Löwdin's projections, B's p orbital along the axis of Vzz holds 1.01 electrons, and the two across it 0.96 each on average. These counts move charge from anions to cations, so they compare only between sites with like neighbours, and to about 0.03 electron. In our tests an imbalance of under 0.2 electron followed the gradient poorly.", "At Co1 and Co2, a coarser mesh of k-points may change the gradient by up to a quarter, or by 0.04 × 10²¹ V/m² where it is small.", "Where the asymmetry is near 1, Vzz's sign and axis say little.", "The remaining notes are on the crystal's structure and ground state.", "Another structure of this formula, a measured one (COD 1008999) in space group Pnma, lies 8 meV per atom below the crystal."]}, "run_times": {"this_property": ["r²SCAN single point with electric field gradients, 2 runs (8 atoms, spin-polarised): 79 s (2,592 k-points) and 2.1 min (5,292 k-points) on 16 vCPUs (AMD EPYC).", "r²SCAN single point (8 atoms, 1,176 k-points, spin-polarised): 35 s on 16 vCPUs (AMD EPYC).", "Together these used 63 vCPU-minutes."]}}